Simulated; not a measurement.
{"formula": "CaPt2Sn2", "space_group": "P2_1/m", "property": "plasma frequency and Fermi velocity", "method": {"name": "r²SCAN", "program": "The DFT code and BoltzTraP2 26.3.1", "known_error": "In our tests on 28 metals, its plasma frequencies missed the measured ones by 13% in the median and were mostly too high, most of all in the magnets Fe and FeSn, at 1.7 and 2.6 times the measured."}, "notes": ["BoltzTraP2 interpolated the bands from 689 irreducible k-points. The sums over the Fermi surface are at 300 K, without spin–orbit coupling. The plasma frequency is Drude's, unscreened. All electrons are taken to have one mean free path λ, which isn't calculated. Correlations that make electrons heavier are left out."], "structure": {"cell": {"a": 4.775, "b": 4.596, "c": 10.277, "beta": 94.92}, "sites": [["Ca", "2e", 0.2404, 0.25, 0.2435], ["Pt", "2e", 0.2827, 0.25, 0.6292], ["Pt", "2e", 0.8281, 0.25, 0.0047], ["Sn", "2e", 0.3095, 0.25, 0.885], ["Sn", "2e", 0.7589, 0.25, 0.505]], "relaxed_in": "r²SCAN", "starting_structure": "a calculated one, made by putting other elements into a structure from the Materials Project or the Crystallography Open Database and relaxing it with the learned potential PET-OMat"}, "values": {"plasma_frequency_eV": 4.35, "rms_fermi_velocity_1e5_m_per_s": 6.54, "resistivity_times_mean_free_path_1e-16_ohm_m2": 17.9, "lowest_plasma_frequency_eV": 3.11, "highest_plasma_frequency_eV": 5.2, "resistivity_times_mean_free_path_along_best_axis_1e-16_ohm_m2": 12.4, "resistivity_times_mean_free_path_along_worst_axis_1e-16_ohm_m2": 36.8}, "ground_state": {"method": "r²SCAN", "program": "dft", "energy_above_hull_meV_per_atom": 35, "magnetic_order": "none"}, "notes_on_the_results": {"notes": ["The plasma frequency is 5.20 eV along b, 4.48 at 6° from a and 3.11 at 6° from the normal to the ab plane, with a root mean square of 4.35. On their own k-mesh, these sums have 0.38 states per eV and atom at the Fermi level.", "The resistivity times λ is 12.4 × 10⁻¹⁶ Ω m² along b, 16.5 at 3° from a and 36.8 at 3° from the normal to the ab plane, with a harmonic mean of 17.9."]}, "run_times": {"this_property": ["r²SCAN single point with band energies, 5 runs (10 atoms, 192 k-points): from 16 s (bands at 689 k-points) to 49 s (bands at 320 k-points) on 16 vCPUs, summing to 2.4 min.", "BoltzTraP2, band interpolation and Boltzmann transport, 3 runs (10 atoms): from 7 s (7 bands, 105 irreducible k-points) to 12 s (8 bands, 276 irreducible k-points) on 4 vCPUs (AMD EPYC), summing to 30 s.", "Together these used 40 vCPU-minutes."]}}